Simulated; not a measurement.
{"material": "amorphous SiO₂/largely crystalline HfO₂ with an oxide layer of 75% Yb and 25% Sr", "family": "dipole layers between amorphous silica and largely crystalline hafnia", "design": {"dopant": "Yb", "codopant": "Sr", "share": 25}, "added_cations_1e14_per_cm2": {"Sr": 1.81, "Yb": 5.44}, "method": "Learned potentials made this structure. NEP89 quenched the two films, and PET-MAD relaxed them, and then, with every mass set to 25 u, melted the middle of the stack at 5000 K, held it at 3200 K for 4.5 ps, cooled it to 1400 K in 9 ps and then to 100 K, and relaxed it. r²SCAN in VASP at 420 eV (PAW, Γ point, dipole correction) then relaxed it for up to 12 steps, towards 0.12 eV/Å. Atoms tagged 0 stayed where the potentials put them, and those tagged 2 moved as one body. A threshold shift is the vacuum step of a blank, which is the same stack with a layer of HfO₂, less this stack's. The learned potential is poor for open 4f shells, so it melted Lu in place of Yb, and only the DFT relaxation tells the two apart. There Yb is trivalent, with its 4f electrons held in the core, so their levels are left out of the gap. Our DFT code has no PAW file of Eu, Gd or Yb with 4f in the core, so VASP calculated these cells. The undoped ones are our DFT code's.", "check_against_measurements": "This method missed its check: for six elements, differences between mean shifts were 0.32 V off, where 0.25 was allowed and predicting no change gives 0.44. That supports a large change's direction, and not its size. The other quantities are unchecked. Measured with Sr alone, in other stacks: the most negative of five caps of unknown dose (Kirsch et al., Applied Physics Letters, 2008), whose shifts were 0.25 to 0.6 V in size (Sivasubramani et al., VLSI Symposium 2007). No measured shift was compared for Yb.", "limits": "There is no silicon channel, gate metal or fixed charge, and the layer was put at the interface by hand. The potentials have no explicit long-range electrostatics. PET-MAD's energies favour large dipoles more than r²SCAN's do, so it probably exaggerates differences between layers. The slab's free faces can set its gap. The melt's height is fixed by an assumed volume for each oxide, which the added thickness mostly repeats.", "note": "This is one small glass. Its step scatters from glass to glass by 0.6 to 1.2 V, depending on the layer, so only the mean of many is a prediction. A state's shares are of its weight inside VASP's PAW spheres, and another division would give other shares.", "zero_of_the_shifts": "The blank only adds HfO₂ to HfO₂, which should shift nothing, yet its vacuum step lies 0.26 ± 0.05 V from that of the stack with no layer, for an unknown cause. So the zero of these shifts is unsure by about that much, and those from the blank were mostly more negative than the measured ones.", "threshold_shift_of_all_cells_V": {"mean": -0.468, "standard_error": 0.078, "cells": 127, "mean_from_the_stack_with_no_layer": -0.205}, "r2SCAN": {"vacuum_step_hafnia_less_silica_eV": -2.16, "slab_gap_eV": 3.254, "highest_filled_state_shares": {"Si": 0.01, "O": 0.96, "Hf": 0.0, "Yb": 0.0, "Sr": 0.03}, "lowest_empty_state_shares": {"Si": 0.0, "O": 0.14, "Hf": 0.86, "Yb": 0.0, "Sr": 0.0}, "threshold_shift_V": 0.764, "largest_force_left_eV_per_angstrom": 0.423, "dopants": {"Sr": {"effective_coordination_number": 5.1, "oxygen_bond_angstrom": 2.523, "share_of_its_oxygens_on_Si": 0.5, "share_of_its_oxygens_on_Hf": 0.5}, "Yb": {"effective_coordination_number": 5.23, "oxygen_bond_angstrom": 2.219, "share_of_its_oxygens_on_Si": 0.31, "share_of_its_oxygens_on_Hf": 0.69}}, "Si_O_Si_bridges": 42, "oxygens_on_one_Si": 12, "O_O_bonds": 0}, "structure_from_the_learned_potentials": {"cell_angstrom": [10.5, 10.5, 29.0], "elements": "Si O O Si O O O O O O O O O O Si O O O O Si O Si O Si O O O Si O O Si O Si Si O O O O O Si O O Si Si Si Si Si O O O O O O Si Si O O O Si Si Si Si O O O O O O Si Si O O O O Hf O O Hf Hf O O Hf O O O O O Hf Hf O O Hf Hf O O Hf O O O O O Hf O O O Hf Hf Hf O O Hf O O O Hf O O O O O O O O Hf O Hf Hf Hf Hf O O O O O O O O Hf Hf Hf Hf O O O Yb Sr O O Sr O O O Yb O O O Yb O Yb Yb O O Yb", "tags": "1001111100110100100000001010110110011001000101000001100100111100111110012212212222211111122211212111212122211212122211221122112121112212122211111111111111111111111", "positions_angstrom": [[5.46, 5.144, 9.91], [6.033, 1.217, 6.284], [3.886, 8.082, 8.6], [2.145, 4.495, 16.197], [3.919, 1.348, 15.148], [0.829, 5.806, 11.891], [10.089, 0.554, 9.798], [6.722, 4.081, 10.355], [4.447, 2.524, 8.01], [1.002, 2.716, 5.247], [0.98, 0.216, 15.249], [8.54, 2.048, 11.457], [8.086, 0.843, 7.969], [1.469, 7.685, 9.772], [3.244, 1.565, 8.54], [6.092, 9.52, 7.816], [9.545, 7.097, 11.092], [9.304, 9.105, 8.018], [6.905, 5.936, 6.012], [1.547, 9.244, 5.851], [5.449, 5.414, 8.263], [9.769, 4.477, 8.479], [0.288, 3.91, 7.379], [2.596, 6.413, 5.974], [3.435, 1.659, 12.609], [10.462, 9.365, 5.571], [7.871, 9.926, 10.301], [6.982, 0.121, 6.986], [9.149, 6.195, 13.747], [0.862, 1.763, 11.747], [2.14, 1.703, 5.862], [8.837, 4.574, 11.824], [5.29, 7.947, 11.333], [4.805, 9.402, 8.787], [7.857, 9.764, 5.918], [9.045, 3.382, 9.379], [4.119, 4.676, 10.574], [8.753, 5.523, 7.789], [1.642, 5.239, 5.376], [2.374, 1.226, 11.445], [5.622, 3.816, 6.111], [9.032, 7.354, 5.955], [8.516, 5.862, 6.225], [4.336, 0.794, 13.702], [4.952, 2.414, 6.46], [9.929, 1.076, 11.334], [9.152, 8.893, 6.383], [4.192, 6.049, 5.954], [2.104, 0.169, 5.31], [2.278, 7.878, 5.269], [9.487, 4.816, 5.364], [2.826, 1.86, 10.049], [9.657, 10.436, 12.472], [5.515, 5.344, 6.627], [2.284, 7.912, 8.351], [5.185, 9.288, 10.372], [2.138, 6.531, 7.529], [2.01, 1.713, 7.498], [8.809, 10.305, 9.062], [0.474, 6.586, 10.425], [9.664, 5.921, 12.285], [8.194, 3.538, 10.749], [3.814, 0.082, 8.378], [1.738, 9.137, 7.454], [0.233, 5.385, 9.411], [5.943, 0.913, 13.5], [5.821, 6.653, 10.557], [1.406, 8.549, 13.284], [2.762, 8.991, 12.56], [0.465, 4.179, 5.789], [3.65, 2.209, 5.512], [3.827, 9.708, 13.615], [7.261, 10.144, 23.687], [2.013, 3.133, 23.704], [7.814, 8.786, 16.327], [2.013, 10.138, 23.692], [4.456, 6.63, 23.753], [7.461, 8.548, 19.668], [5.885, 3.134, 22.213], [9.7, 3.137, 23.75], [7.26, 3.141, 23.68], [0.64, 10.139, 22.22], [9.702, 6.641, 23.744], [3.32, 3.007, 19.723], [9.861, 8.221, 15.834], [6.099, 10.1, 20.01], [6.384, 8.363, 18.013], [10.362, 9.444, 14.305], [2.025, 4.766, 19.608], [2.013, 6.641, 23.703], [4.456, 3.128, 23.748], [0.642, 3.14, 22.229], [2.106, 1.384, 19.574], [6.545, 6.643, 19.993], [10.025, 4.888, 21.935], [10.058, 10.153, 18.324], [2.049, 8.386, 21.74], [8.917, 8.321, 18.24], [3.848, 5.274, 18.952], [6.042, 1.578, 17.912], [7.297, 8.388, 21.735], [5.092, 6.612, 18.049], [10.024, 8.39, 21.929], [8.497, 2.937, 19.218], [2.052, 4.891, 21.747], [8.555, 8.389, 23.317], [3.305, 1.381, 23.326], [4.705, 3.248, 18.316], [3.889, 8.039, 18.837], [7.299, 4.896, 21.731], [7.296, 1.444, 19.573], [4.456, 10.131, 23.751], [7.144, 7.064, 15.614], [9.702, 10.139, 23.743], [8.552, 1.388, 23.314], [7.296, 1.389, 21.729], [6.185, 4.733, 17.979], [4.366, 6.98, 16.349], [10.024, 1.392, 21.93], [4.769, 1.382, 21.929], [8.55, 0.351, 17.068], [0.763, 10.194, 20.101], [4.774, 4.885, 21.938], [3.304, 8.38, 23.326], [0.798, 1.258, 17.905], [2.193, 8.558, 19.667], [8.552, 4.888, 23.318], [2.188, 1.496, 16.204], [5.886, 10.134, 22.218], [1.14, 6.633, 19.955], [1.041, 8.701, 18.028], [2.256, 5.454, 14.977], [2.049, 1.393, 21.741], [4.772, 8.382, 21.935], [7.682, 3.232, 15.436], [7.262, 6.64, 23.697], [5.989, 9.742, 15.988], [0.643, 6.639, 22.226], [5.891, 6.635, 22.223], [3.308, 4.882, 23.331], [7.536, 4.764, 19.49], [8.983, 5.5, 18.371], [8.253, 9.88, 14.529], [3.462, 3.67, 16.757], [5.288, 7.663, 14.636], [9.593, 3.232, 17.108], [6.22, 8.405, 12.58], [0.86, 3.159, 20.084], [3.28, 5.118, 12.755], [3.724, 7.741, 12.013], [6.06, 3.12, 20.089], [3.392, 1.229, 17.821], [6.944, 1.213, 15.633], [1.322, 5.081, 17.566], [5.535, 5.746, 13.787], [3.298, 10.263, 19.829], [7.377, 5.195, 14.533], [1.198, 3.164, 15.809], [4.821, 10.028, 18.192], [7.427, 10.152, 12.365], [2.426, 10.095, 11.407], [8.625, 10.353, 19.76], [10.446, 6.886, 17.574]]}, "structure_after_r2SCAN": {"cell_angstrom": [10.5, 10.5, 29.0], "elements": "Si O O Si O O O O O O O O O O Si O O O O Si O Si O Si O O O Si O O Si O Si Si O O O O O Si O O Si Si Si Si Si O O O O O O Si Si O O O Si Si Si Si O O O O O O Si Si O O O O Hf O O Hf Hf O O Hf O O O O O Hf Hf O O Hf Hf O O Hf O O O O O Hf O O O Hf Hf Hf O O Hf O O O Hf O O O O O O O O Hf O Hf Hf Hf Hf O O O O O O O O Hf Hf Hf Hf O O O Yb Sr O O Sr O O O Yb O O O Yb O Yb Yb O O Yb", "tags": "1001111100110100100000001010110110011001000101000001100100111100111110012212212222211111122211212111212122211212122211221122112121112212122211111111111111111111111", "positions_angstrom": [[5.449, 5.188, 9.899], [6.033, 1.217, 6.284], [3.886, 8.082, 8.6], [2.056, 4.829, 15.918], [3.948, 1.567, 15.038], [0.837, 5.826, 11.872], [10.098, 0.624, 9.716], [6.713, 4.149, 10.37], [4.447, 2.524, 8.01], [1.002, 2.716, 5.247], [0.986, 0.522, 14.998], [8.49, 2.077, 11.422], [8.086, 0.843, 7.969], [1.475, 7.7, 9.776], [3.244, 1.565, 8.54], [6.092, 9.52, 7.816], [9.545, 7.118, 11.093], [9.304, 9.105, 8.018], [6.905, 5.936, 6.012], [1.547, 9.244, 5.851], [5.449, 5.414, 8.263], [9.769, 4.477, 8.479], [0.288, 3.91, 7.379], [2.596, 6.413, 5.974], [3.331, 1.811, 12.557], [10.462, 9.365, 5.571], [7.896, 9.952, 10.266], [6.982, 0.121, 6.986], [9.17, 6.236, 13.749], [0.8, 1.903, 11.667], [2.14, 1.703, 5.862], [8.857, 4.604, 11.816], [5.308, 8.017, 11.312], [4.805, 9.402, 8.787], [7.857, 9.764, 5.918], [9.034, 3.4, 9.386], [4.106, 4.701, 10.533], [8.753, 5.523, 7.789], [1.642, 5.239, 5.376], [2.307, 1.35, 11.383], [5.622, 3.816, 6.111], [9.032, 7.354, 5.955], [8.516, 5.862, 6.225], [4.304, 0.975, 13.592], [4.952, 2.414, 6.46], [9.906, 1.165, 11.232], [9.152, 8.893, 6.383], [4.192, 6.049, 5.954], [2.104, 0.169, 5.31], [2.278, 7.878, 5.269], [9.487, 4.816, 5.364], [2.802, 1.958, 10.008], [9.672, 10.494, 12.333], [5.515, 5.344, 6.627], [2.284, 7.912, 8.351], [5.194, 9.353, 10.362], [2.138, 6.531, 7.529], [2.01, 1.713, 7.498], [8.83, 10.318, 9.027], [0.466, 6.602, 10.412], [9.683, 5.946, 12.289], [8.176, 3.593, 10.746], [3.814, 0.082, 8.378], [1.738, 9.137, 7.454], [0.223, 5.397, 9.407], [5.89, 1.121, 13.305], [5.798, 6.706, 10.544], [1.391, 8.71, 13.227], [2.739, 9.132, 12.484], [0.465, 4.179, 5.789], [3.65, 2.209, 5.512], [3.806, 9.884, 13.524], [7.202, 10.499, 23.331], [1.954, 3.488, 23.348], [7.74, 9.07, 16.081], [1.954, 10.492, 23.336], [4.397, 6.985, 23.397], [7.396, 8.913, 19.359], [5.826, 3.488, 21.857], [9.641, 3.492, 23.394], [7.201, 3.495, 23.324], [0.581, 10.493, 21.864], [9.643, 6.995, 23.388], [3.238, 3.372, 19.426], [9.781, 8.51, 15.614], [6.031, 10.467, 19.684], [6.318, 8.717, 17.739], [10.36, 9.7, 14.14], [1.965, 5.106, 19.287], [1.954, 6.995, 23.347], [4.397, 3.483, 23.392], [0.583, 3.494, 21.873], [2.042, 1.748, 19.257], [6.468, 6.985, 19.668], [9.966, 5.242, 21.579], [9.996, 10.489, 18.053], [1.99, 8.74, 21.385], [8.878, 8.656, 17.997], [3.777, 5.594, 18.623], [5.956, 1.896, 17.6], [7.238, 8.742, 21.38], [5.029, 6.952, 17.794], [9.964, 8.744, 21.573], [8.41, 3.292, 18.914], [1.993, 5.245, 21.392], [8.496, 8.743, 22.962], [3.246, 1.735, 22.97], [4.614, 3.578, 18.007], [3.844, 8.374, 18.591], [7.24, 5.25, 21.375], [7.242, 1.775, 19.226], [4.397, 10.485, 23.395], [7.04, 7.362, 15.445], [9.643, 10.493, 23.387], [8.493, 1.743, 22.958], [7.237, 1.743, 21.373], [6.101, 5.067, 17.641], [4.226, 7.325, 16.152], [9.965, 1.746, 21.574], [4.71, 1.736, 21.573], [8.448, 0.7, 16.881], [0.698, 10.546, 19.775], [4.715, 5.239, 21.582], [3.246, 8.735, 22.97], [0.734, 1.598, 17.593], [2.133, 8.904, 19.335], [8.493, 5.242, 22.962], [2.144, 1.847, 15.944], [5.827, 10.489, 21.862], [1.058, 6.986, 19.612], [0.981, 9.061, 17.708], [2.168, 5.848, 14.754], [1.99, 1.748, 21.385], [4.713, 8.736, 21.579], [7.607, 3.471, 15.294], [7.203, 6.994, 23.341], [5.907, 10.007, 15.724], [0.584, 6.993, 21.87], [5.832, 6.989, 21.867], [3.249, 5.236, 22.975], [7.443, 5.1, 19.138], [8.88, 5.849, 18.034], [8.226, 10.206, 14.378], [3.38, 3.988, 16.45], [5.18, 7.927, 14.444], [9.572, 3.549, 16.832], [6.258, 8.536, 12.52], [0.79, 3.504, 19.75], [3.279, 5.236, 12.66], [3.735, 7.882, 12.004], [5.982, 3.455, 19.743], [3.329, 1.628, 17.577], [6.859, 1.489, 15.44], [1.219, 5.355, 17.292], [5.442, 5.952, 13.693], [3.212, 10.597, 19.493], [7.287, 5.453, 14.459], [1.152, 3.487, 15.458], [4.74, 10.367, 17.874], [7.385, 10.344, 12.265], [2.388, 10.22, 11.325], [8.56, 10.695, 19.488], [10.398, 7.211, 17.286]]}, "run_times": ["melt and quench of 2 cells with the learned potential PET-MAD, 64 runs (163 atoms): 2,283 to 5,986 s each on 4 vCPUs (AMD EPYC, Intel Xeon).", "r²SCAN relaxation in VASP, 127 runs (163 atoms): 1,312 to 5,011 s each on 16 vCPUs (AMD EPYC, Intel Xeon).", "HSE06 single point in VASP, 4 runs (163 atoms): 970 to 1,998 s each on 16 vCPUs (AMD EPYC)."]}